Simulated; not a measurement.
{"fragment": "Al(CH3)F2", "formula": "AlCH3F2", "face": "γ-TiAl(110)", "about": "Part of a network of reactions for the thermal atomic layer deposition of TiAl on itself. The slab was cut from the crystal at rev-vdW-DF2's lattice (a = 2.808, c = 4.064 Å), and is 8.4 Å thick, with its lowest 57% of atoms held and Al outermost. Its indices are those of the usual four-atom cell, whose a is √2 times that one. In rev-vdW-DF2 it had the lowest surface energy, by only 1 to 3%, of 8 endings of 5 low-index faces that aren't polar, each in its smallest cell, at chemical potentials midway between those of the film's equilibria with its two neighbouring solids. In rev-vdW-DF2's tests of this slab with Cl, CO and an adatom, a finer k-mesh than the energies' moved an energy of adsorption by up to 0.02 eV (1.3%), a wider cell (where the site was the same) by 0.02 eV (1.4%), and more held layers by 0.09 eV (6.0%), where the percentages are of those energies' mean size. The film is taken to be this form of the crystal, though it may grow in another, or be amorphous. The clean slab has no moment in rev-vdW-DF2, but r²SCAN+rVV10 has a magnetic state that is 5 meV an atom lower, which isn't used.", "method": "Plane-wave PAW DFT. rev-vdW-DF2 made the structures and vibrations, from starts that learned potentials proposed, and r²SCAN+rVV10, optB88-vdW and RPBE are single points on those structures. optB88-vdW is close kin to rev-vdW-DF2, so their agreement shows little, and RPBE has no dispersion, so it binds large fragments too weakly. A star marks what is adsorbed. Each fragment is alone in its cell on a clean face, where a film that grows is crowded and rough. Energies are electronic, with no zero-point energy unless they say so. The slab is Al48Ti36, with its lowest 48 atoms held, in a cell of 1.37 nm² by 25 Å, with a dipole correction. Its k-mesh is 2×2 shifted for structures and 3×3 for energies, which are extrapolated from a Gaussian smearing of 0.2 eV. Each energy had a search for lower electronic states. rev-vdW-DF2's also tested for a magnet, and the other methods have spin only where it found one. Free molecules and solids were relaxed in rev-vdW-DF2 too, in cells and meshes of their own, and each method has one cutoff for them and the slab. Atoms count as bonded within 1.22 times the sum of their covalent radii plus 0.1 Å, and hollows of different stacking aren't told apart. Wavenumbers are with the slab held still, so by the reduced mass the stretch of a bond to one of its atoms is too low, by up to about half where that atom is much the lighter.", "search": "The learned potential PET-MAD relaxed 112 starts, which were made by docking it at random sites. It then tried 64 changes to the lowest. Another learned potential relaxed 144 more starts. DFT relaxed 5 of the proposed structures.", "known_errors": ["Against 9 binding energies of H, O and small molecules on Ru, Rh and Ir, derived from measurements, the mean absolute error was 0.33 eV (29% of the mean size) in rev-vdW-DF2, 0.49 (43%) in r²SCAN+rVV10, 0.33 (29%) in optB88-vdW and 0.29 (25%) in RPBE. In rev-vdW-DF2, all of them were too strong. RPBE's error is mostly that of NH₃ and two alkanes, which it binds too weakly or not at all. In rev-vdW-DF2, 7 differences between them of over 0.2 eV (0.61 on average) were 25% off, and 100% had the right sign. So rev-vdW-DF2 missed our pass mark (0.2 eV and 25%, with differences under 50% off and 85% right in sign). Trends between faces are barely tested. No measured case had a halogen, a precursor or a large ligand, or was on Mo or a compound.", "In all 26 whole reactions that were checked against tabulated enthalpies (of metal halides, carbonyls and RuO₄), all four methods put the way from the gaseous precursor to the film too far uphill, by a mean 1.6 to 1.9 eV a molecule (47% to 57% of the mean size). Their spread doesn't show this error, and how it's shared among the steps is unknown.", "A random 75 early fragments were searched again, about three times as hard and from another seed. In rev-vdW-DF2 that found a state over 0.1 eV lower (3% of a mean formation energy) in 6 of them, by at most 0.8 eV. The larger ones among them had had about 50 to 65 starts on PET-MAD, where later ones have 112."], "first_starts_that_became_something_else_on_PET-MAD": {"Al(CH3)F* + F*": 3, "AlF2* + CH3*": 1}, "adsorption_energy_eV": {"reaction": "Al(CH3)F2(g) → Al(CH3)F2*", "rev-vdW-DF2": -1.89, "r²SCAN+rVV10": -2.18, "optB88-vdW": -1.92, "RPBE": -1.28, "range": "0.90 eV, 50% of their mean size (0.29 eV without RPBE)", "signs": "agree"}, "formation_energy_eV": {"reaction": "Al(solid) + CH4(g) + 2 HF(g) → Al(CH3)F2* + 1.5 H2(g)", "rev-vdW-DF2": -3.94, "r²SCAN+rVV10": -4.21, "optB88-vdW": -4.26, "RPBE": -3.16, "range": "1.10 eV, 28% of their mean size (0.32 eV without RPBE)", "signs": "agree"}, "desorption": {"about": "Whole, by detailed balance with an ideal gas, assuming that every collision sticks with no barrier, on 15 sites a nm². It may react sooner. The adsorbate's atoms vibrate harmonically on a rigid slab, with imaginary modes and those under 50 cm⁻¹ raised to that, which understates the entropy of what is loosely bound.", "°C": [200, 300, 400], "rev-vdW-DF2_zero_point_change_on_adsorbing_eV": 0.0, "free_energy_of_adsorption_at_10_Pa_eV": {"rev-vdW-DF2": [-0.57, -0.31, -0.05], "r²SCAN+rVV10": [-0.86, -0.6, -0.34], "optB88-vdW": [-0.6, -0.34, -0.08], "RPBE": [0.03, 0.3, 0.56]}, "log10_rate_constant_per_s": {"rev-vdW-DF2": [-2.2, 1.2, 3.5], "r²SCAN+rVV10": [-5.3, -1.4, 1.4], "optB88-vdW": [-2.5, 1.0, 3.3], "RPBE": [4.3, 6.5, 8.1], "range": [9.6, 7.9, 6.7], "range_without_RPBE": [3.1, 2.6, 2.1]}}, "in_rev-vdW-DF2": {"bonded": "Al to 4 Al and 1 Ti; F to 1 Al (×2)", "bonds_to_the_slab_Å": {"Al1–Al(s)": [2.82, 2.82, 3.06, 3.06], "Al1–Ti(s)": [2.86], "F6–Al(s)": [1.88], "F7–Al(s)": [1.88]}, "own_bonds_Å": {"Al1–C2": 1.96, "C2–H3": 1.1, "C2–H4": 1.1, "C2–H5": 1.1, "Al1–F6": 1.86, "Al1–F7": 1.86}, "bader_charge_e": -1.01, "bader_charges_e": {"Al1": 1.66, "C2": -0.7, "H3": 0.0, "H4": -0.01, "H5": -0.01, "F6": -0.97, "F7": -0.97}, "work_function_eV": {"clean": 4.29, "with_it": 4.53}, "d_band_centre_of_the_bonded_atoms_when_clean_eV": 1.13, "largest_move_of_a_slab_atom_Å": 0.16, "wavenumbers_cm-1": "61 88 92 118 123 178 178 191 316 360 429 458 626 645 652 1182 1390 1395 2922 2995 2998", "poses_and_their_eV_above_it_on_the_structures_mesh": [["Al to 4 Al and 1 Ti; F to 1 Al (×2)", 0.0], ["Al to 4 Al and 1 Ti; F to 1 Al (×2)", 0.04], ["Al to 3 Al and 1 Ti; F to 1 Al (×2)", 0.48]], "structure_Å": "Al1 0.00 0.00 1.59; C2 0.00 1.25 3.10; H3 0.03 0.69 4.05; H4 -0.91 1.88 3.12; H5 0.86 1.93 3.09; F6 -1.42 -1.15 1.92; F7 1.42 -1.15 1.92; Ti(s) 0.00 0.16 -1.27; Al(s) 2.05 -1.29 0.16; Al(s) -2.06 -1.28 0.15; Al(s) 2.06 1.57 -0.04; Al(s) -2.06 1.57 -0.04"}, "run_times": ["a search for a fragment's poses with the learned potential PET-MAD (91 atoms): 623 s on 16 vCPUs (AMD EPYC).", "relaxations with a learned potential, and not DFT (91 atoms): 24 s on one shared H100.", "rev-vdW-DF2 relaxation of a slab, 6 runs (84 to 91 atoms): 24 to 118 s each on 16 vCPUs (AMD EPYC).", "rev-vdW-DF2 single point on a slab, with a search for lower electronic states, 3 runs (84 to 91 atoms): 22 to 724 s each on 16 vCPUs (AMD EPYC, Intel Xeon).", "r²SCAN+rVV10 single point on a slab, with a search for lower electronic states, 2 runs (84 to 91 atoms): 85 to 310 s each on 16 vCPUs (AMD EPYC, Intel Xeon).", "optB88-vdW single point on a slab, with a search for lower electronic states, 2 runs (84 to 91 atoms): 35 to 168 s each on 16 vCPUs (AMD EPYC, Intel Xeon).", "RPBE single point on a slab, with a search for lower electronic states, 2 runs (84 to 91 atoms): 26 to 98 s each on 16 vCPUs (AMD EPYC, Intel Xeon).", "rev-vdW-DF2 force constants of an adsorbate by finite differences in the DFT code, 2 runs (91 atoms): 229 to 482 s each on 16 vCPUs (AMD EPYC)."]}